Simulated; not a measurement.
{"formula": "Ca4SbAsO", "space_group": "I4mm", "property": "surface energy and band edges", "of": {"face": "(1 0 1)", "terminations": ["half a plane of CaO, with Ca at 0.86 Å beneath it as cut", "half a plane of CaO, with Ca at 0.67 Å beneath it as cut"]}, "method": {"name": "r²SCAN on a slab, with HSE06 for the band edges that are marked so", "program": "dft", "known_error": "We haven't tested such a face's values against measurement."}, "notes": ["The cut leaves half of one plane on each side, and a face that ends in a whole plane can have very different values.", "The slab's two sides differ, so its energy and stress are their means, and any pair of numbers is in the order of the terminations.", "The slab is bare and stoichiometric. A learned potential (PET-OMat) chose its cut and starting positions, from which r²SCAN relaxed it, with its middle held. A reconstruction may have been missed.", "The remaining notes are on the crystal's structure and ground state.", "The gap in r²SCAN is typically 20 to 30% too narrow, by our tests.", "With spin–orbit coupling a gap in r²SCAN is usually too narrow, so it needn't be nearer the real one than the gap without."], "caution": "Some of these results are doubtful; see the notes after them.", "values": {"mean_surface_energy_J_per_m2": 0.83, "ionisation_energy_eV": null, "electron_affinity_eV": null, "mean_tensile_surface_stress_averaged_over_directions_N_per_m": 0.4, "outer_atoms_move_out_from_slab_middle_A": [{"O": -0.28, "Ca": -0.1}, {"O": -0.1, "Ca": 0.01}]}, "structure": {"cell": {"a": 4.594, "c": 16.121}, "sites": [["Ca", "2a", 0, 0, 0], ["Ca", "2a", 0, 0, 0.3458], ["Ca", "4b", 0, 0.5, 0.1581], ["Sb", "2a", 0, 0, 0.8026], ["As", "2a", 0, 0, 0.5286], ["O", "2a", 0, 0, 0.1462]], "relaxed_in": "r²SCAN", "starting_structure": "a calculated one, made by putting other elements into a structure from the Materials Project or the Crystallography Open Database and relaxing it with the learned potential PET-OMat", "slab": {"atoms": 84, "thickness_A": 26.5, "surface_cell": {"a": 4.59, "b": 16.76, "gamma": 90.0}}}, "ground_state": {"method": "r²SCAN", "program": "dft", "energy_above_hull_meV_per_atom": 1, "magnetic_order": "none"}, "notes_on_the_results": {"notes": ["Once relaxed, the slab seems to have an electric field inside, which tilts its levels from one face to the other. So its levels are unreliable, and aren't given as values.", "Relaxing forms new Ca–O bonds of 2.29 Å in place of severed ones.", "The cut breaks 7.8 Ca–As (3.10 to 3.28 Å), 7.8 Ca–Sb (3.27 to 3.32 Å) and 5.2 Ca–O (2.30 to 3.22 Å) bonds per nm², for the two new faces together.", "The values leave out spin–orbit coupling, which takes the crystal's gap from 1.50 to 1.37 eV, and can move both band edges.", "Another cut of this face, which the learned potential puts about as low or lower, wasn't calculated to the end or failed a check."]}, "run_times": {"this_property": ["The learned potential PET-OMat, first guess at the structure, which DFT may not use (7 atoms): 12 s on 4 vCPUs (AMD EPYC).", "The learned potential PET-OMat, screening and relaxations of candidate slabs, 4 runs (at most 128 atoms): from 38 s (1 face) to 3.5 min (13 faces) on 16 vCPUs, summing to 5.5 min.", "r²SCAN single point, 11 runs: from 13 s (7 atoms, 75 k-points) to 3.7 min (7 atoms, 1,260 k-points) on 4 vCPUs (Intel Xeon), summing to 14 min.", "r²SCAN single point, 16 runs: from 18 s (21 atoms, 144 k-points, cell with vacuum) to 16 min (84 atoms, 48 k-points, cell with vacuum) on 16 vCPUs, summing to 53 min.", "r²SCAN relaxation in a fixed cell, 4 runs (cell with vacuum): from 22 s (28 atoms, 6 k-points, 5 steps) to 3.4 min (84 atoms, 4 k-points, 7 steps) on 16 vCPUs, summing to 5.6 min.", "r²SCAN single point with band energies, 2 runs (cell with vacuum): 2.6 min (42 atoms, 12 k-points, bands at 20 k-points) and 6.5 min (84 atoms, 10 k-points, bands at 18 k-points) on 16 vCPUs (Intel Xeon).", "r²SCAN single point with band energies (7 atoms, 75 k-points, bands at 1 k-point): 9 s on 4 vCPUs (Intel Xeon).", "HSE06 single point with band energies (7 atoms, 75 k-points, bands at 2 k-points): 12 s on 16 vCPUs (AMD EPYC).", "HSE06 single point, 2 runs (cell with vacuum): 73 s (56 atoms, 3 k-points) and 76 s (28 atoms, 4 k-points) on 16 vCPUs.", "Together these used 21 vCPU-hours.", "These runs were for 6 cuts of its faces together."]}}